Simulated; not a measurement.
{"material": "amorphous Ti₅₉Al₁₈Zr₁₈Si₅ oxide", "nominal_atomic_percent": {"Al": 6.19, "O": 65.64, "Si": 1.72, "Ti": 20.27, "Zr": 6.19}, "how_its_cells_were_made": "The learned potential PET-MAD-S 1.6 cooled 6 melts of about 99 atoms (starting temperature 2700 to 3500 K) at 60 to 77 K/ps, with its pressure corrected to DFT's, to 45% of their starting temperature, and then to 300 K in a few ps. VASP, in r²SCAN+rVV10 without spin, then relaxed each glass's atoms and volume at 0 K. Springs kept the hot anions from pairing. So fast a quench leaves more disorder than a real glass has, and the composition may really crystallise or unmix.", "cell": "Number 4 of 6. One cell's values scatter about the glass's.", "atoms_in_the_cell": {"Al": 6, "O": 65, "Si": 2, "Ti": 20, "Zr": 6}, "structure": {"method": "A learned potential's quench, last relaxed in r²SCAN+rVV10 by our DFT code.", "cubic_cell_side_angstrom": 10.623, "positions_angstrom": {"Al": [[7.5, 0.91, 3.25], [7.47, 8.1, 9.47], [3.15, 6.3, 0.24], [6.34, 9.43, 7.28], [9.36, 6.79, 1.45], [6.82, 1.99, 0.56]], "O": [[10.01, 4.44, 5.52], [3.38, 8.39, 4.75], [9.02, 9.17, 4.21], [2.22, 7.81, 10.39], [6.98, 4.41, 5.44], [8.17, 8.59, 7.81], [7.7, 3.01, 7.99], [7.99, 2.17, 4.45], [8.25, 5.68, 8.12], [4.71, 9.72, 6.54], [10.56, 0.96, 4.11], [6.25, 8.21, 0.5], [4.68, 3.27, 4.29], [4.73, 0.65, 8.9], [7.78, 7.25, 2.2], [2.66, 1.75, 3.35], [0.42, 6.7, 8.73], [3.96, 5.62, 5.24], [2.66, 4.68, 3.28], [5.44, 7.44, 3.76], [5.38, 4.27, 8.05], [2.59, 4.62, 7.95], [3.5, 4.48, 0.27], [3.59, 9.95, 1.06], [2.54, 7.32, 7.23], [5.7, 2.68, 10.01], [6.31, 5.27, 0.45], [1.26, 2.83, 1.1], [6.79, 8.76, 5.66], [2.21, 1.59, 8.23], [8.3, 9.61, 10.1], [9.88, 8.53, 1.71], [8.61, 7.01, 10.3], [2.01, 8.41, 2.54], [0.07, 2.03, 6.3], [1.94, 6.18, 1.55], [8.85, 0.32, 2.27], [3.14, 9.51, 8.94], [10.36, 7.53, 6.08], [0.9, 9.45, 4.57], [8.33, 2.64, 10.55], [6.4, 0.27, 0.57], [0.07, 3.24, 3.29], [4.72, 1.83, 6.65], [9.67, 10.12, 6.62], [4.29, 6.85, 1.55], [0.87, 0.05, 1.72], [10.02, 5.94, 2.97], [2.49, 3.31, 5.64], [6.0, 6.37, 6.68], [10.13, 5.37, 0.54], [6.7, 2.31, 2.34], [4.27, 6.29, 9.4], [8.29, 6.7, 5.03], [6.37, 5.16, 3.16], [2.48, 0.66, 5.85], [10.16, 3.79, 8.79], [1.42, 6.59, 4.59], [0.25, 9.4, 9.28], [6.69, 9.96, 3.2], [9.62, 1.25, 8.75], [6.98, 0.45, 7.65], [4.77, 0.34, 4.22], [1.54, 9.52, 7.03], [5.89, 8.6, 8.76]], "Si": [[3.35, 4.24, 4.65], [8.95, 2.68, 9.07]], "Ti": [[3.7, 1.57, 4.9], [6.13, 6.58, 1.65], [7.03, 4.72, 7.3], [9.81, 2.68, 4.8], [1.12, 1.73, 2.51], [6.47, 3.53, 3.84], [6.51, 6.36, 4.9], [1.77, 8.12, 5.66], [9.73, 5.75, 9.34], [8.79, 8.52, 5.9], [10.17, 6.09, 4.8], [0.61, 0.2, 5.83], [5.18, 9.26, 4.69], [1.58, 8.3, 8.67], [9.33, 10.09, 8.63], [5.89, 1.84, 8.03], [5.01, 4.42, 10.03], [3.32, 0.18, 7.63], [10.3, 9.77, 3.07], [1.96, 9.26, 1.05]], "Zr": [[4.95, 9.76, 10.27], [3.14, 6.83, 3.27], [0.86, 4.61, 1.9], [1.37, 3.17, 7.56], [3.99, 5.93, 7.46], [7.76, 9.31, 1.55]]}}, "density": {"method": "The volume that VASP's r²SCAN+rVV10 gave after the learned potential's quench.", "known_error": "It was 4% from the measured density (root mean square) in 45 oxide glasses and dense films.", "g_per_cm3": 3.83}, "thermal_conductivity": {"method": "Calculated by the harmonic theory of Allen and Feldman, in r²SCAN+rVV10 without spin, by our plane-wave PAW DFT code. That relaxed the cell's atoms again at its volume, to 0.003 eV/Å, and found its force constants by perturbation theory, at 500 eV and Γ. They were interpolated to 4×4×4 wavevectors, with the long-ranged forces of the Born charges. A mode's diffusivity sums its couplings to the others by the heat flux, and we gave that sum's delta function a Gaussian's standard deviation of 1.3 meV, which is four spacings of the lower half of the modes. The modes have Bose–Einstein statistics, and the structure is frozen at every temperature. Anharmonicity, the long free paths of sound waves, any electrons' heat and a film's interfaces are left out.", "known_error": "It usually reads low, and it failed its check on films. For about 55 bulk oxide glasses at room temperature, it gave a median 0.8 of the measured value, and 0.65 to 1.1 for eight in ten. About a quarter of those were measured as diffusivities, which we multiplied by our own heat capacities. For 19 oxide and nitride films the median was 0.8 too, but that range was 0.5 to 1.6, and it predicted the changes between one laboratory's films no better than assuming none. In–Zn and In–Ga–Zn oxides read 0.45 to 0.75, and no oxide of Hf or Zr could be checked. Other temperatures are nearly unchecked, and the cold values can be much lower still, as Si₃N₄'s was at 100 K.", "cautions": ["Some of these results are doubtful; see the notes after them."], "at_300_k_w_per_m_k": 1.07, "along_x_y_and_z_at_300_k_w_per_m_k": [1.05, 1.16, 0.996], "by_temperature_w_per_m_k": {"100 K": 0.474, "150 K": 0.697, "200 K": 0.862, "250 K": 0.982, "300 K": 1.07, "400 K": 1.18, "500 K": 1.25, "600 K": 1.29}, "notes_on_the_results": {"cautions": ["In this cell, some interpolated modes away from Γ are imaginary, and are left out."]}}, "dielectric_response": {"method": "Perturbation theory in r²SCAN+rVV10 by our DFT code, on a shifted 2×2×2 mesh, with the ions' part from the harmonic modes at Γ. One soft mode can dominate that part in a cell.", "known_error": "These weren't themselves checked against measurements. In 356 oxide cells both constants were a median 2% above those of a method in VASP, whose static constant erred by about 25% against measured oxides. That one was 1.6 to 1.8 times too high for five of nine films with much La or Zr, and only 0.4 to 0.6 of the four highest measured constants, those of Nb₂O₅, SrTa₂O₆, LaLuO₃ and a bismuth borate.", "electronic_dielectric_constant": 4.49, "static_dielectric_constant": 19.0, "mean_born_charges_e": {"Al": 3.06, "O": -2.39, "Si": 3.57, "Ti": 4.9, "Zr": 5.34}}, "run_times": ["r²SCAN+rVV10 relaxation, perturbation theory with a field and Allen–Feldman sums in our DFT code (99 atoms): 451 s on 16 vCPUs (AMD EPYC)."]}